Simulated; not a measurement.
{"formula": "SnTe", "space_group": "Fm-3m", "property": "the optical frequencies, with the atoms that move in each", "method": {"name": "lattice dynamics at Γ, starting from the crystal as relaxed in r²SCAN", "program": "our DFT code", "run_in": "r²SCAN", "as_run": ["Our DFT code calculated the vibrations at Γ by perturbation theory in r²SCAN, for the relaxed crystal."], "by_quantity": ["highest phonon at Γ without LO–TO splitting: r²SCAN; negative for an imaginary frequency, so the structure is unstable in this method"], "in_general": "The harmonic frequencies at the zone centre of the primitive cell are calculated in the ground state's own method and magnetic order, for a metal or an insulator. They leave out the longitudinal shift, anharmonicity and the rest of the zone, so they can't show that a crystal is stable. Against 15 or more crystals' measurements, r²SCAN's and HSE06's highest frequency was typically 2 or 3% off, more if soft. Our DFT code gives the force constants, or VASP the forces on displaced atoms, from which our own scripts take them. The scripts impose the crystal's symmetry and the acoustic sum rule, and find the modes.", "caveats": ["An imaginary frequency means that in r²SCAN the crystal would distort along that vibration."]}, "notes": ["Our DFT code calculated the vibrations at Γ by perturbation theory in r²SCAN, for the relaxed crystal."], "caution": "Some of these results are doubtful; see the notes after them.", "structure": {"cell": {"a": 6.37}, "sites": [["Sn", "4a", 0, 0, 0], ["Te", "4b", 0.5, 0.5, 0.5]], "relaxed_in": "r²SCAN", "starting_structure": "a measured one from the Crystallography Open Database"}, "values": {"lowest_optical_vibration_at_Γ_in_cm⁻¹": -63, "highest_vibration_at_Γ_without_the_longitudinal_shift_in_cm⁻¹": -63}, "notes_on_the_results": {"notes": ["Optical vibrations at Γ in cm⁻¹: 63i (×3). Its kinetic energy is 52% Sn and 48% Te. In a polar crystal these are the transverse frequencies.", "An imaginary frequency means that in r²SCAN the crystal would distort along that vibration. Moving the atoms along the vibration at 63i cm⁻¹ would lower the space group to I4mm, R3m or Imm2, or further, depending on how its components are combined.", "With an imaginary vibration, no element's frequency in step with its copies is given, nor the root mean square of all."]}, "run_times": {"this_calculation": ["Our DFT code, r²SCAN DFPT Γ-point phonons with their ground state (2 atoms, 8×8×8 k-mesh): 16 s on 4 vCPUs (Intel Xeon)."]}}